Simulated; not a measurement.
{"formula": "Cs2NiFe(CN)6", "space_group": "Fm-3m", "property": "refractive index and optical absorption", "method": {"name": "r²SCAN by independent particles, moved to HSE06's gap, without excitons, local fields, phonons or spin–orbit coupling", "program": "dft"}, "notes": ["In a magnet one shift for all transitions is crude, and those within an ion's own shell, which colour many such crystals, are missing.", "HSE06 can open a false gap in a magnetic chalcogenide, pnictide or intermetallic compound of V, Cr, Fe, Co or Ni that is really a metal, or make a real gap far too wide: in one of our tests three times the measured one.", "The onsets share the error of HSE06's gap. In our tests on 44 magnetic insulators of 3d metals, HSE06 missed the measured gap, mostly an edge of absorption, by 0.7 eV on average, and was usually too wide.", "The remaining notes are on the crystal's structure and ground state.", "r²SCAN can choose the wrong magnetic order, or give one to a crystal that really has none."], "caution": "Some of these results are doubtful; see the notes after them.", "structure": {"cell": {"a": 10.213}, "sites": [["Cs", "8c", 0.25, 0.25, 0.25], ["Ni", "4a", 0, 0, 0], ["Fe", "4b", 0.5, 0.5, 0.5], ["C", "24e", 0.3157, 0, 0], ["N", "24e", 0.2013, 0, 0]], "relaxed_in": "r²SCAN", "starting_structure": "a calculated one from the Materials Project"}, "values": {"refractive_index_at_long_wavelengths": 1.75, "electronic_permittivity": 3.06, "refractive_index_at_589_nm": 1.77, "abbe_number": 48, "onset_of_direct_absorption_at_1_per_μm_eV": 6.94, "onset_above_band_gap_eV": 1.64, "onset_of_direct_absorption_at_10_per_μm_eV": 7.28, "direct_absorption_at_589_nm_per_μm": 0, "efficiency_of_an_ideal_solar_cell_0.5_μm_thick_by_direct_absorption_percent": 0.0}, "ground_state": {"method": "r²SCAN", "program": "dft", "energy_above_hull_meV_per_atom": 12, "magnetic_order": "ferromagnetic", "kind_of_order_is_decided_in_this_method": false}, "notes_on_the_results": {"notes": ["The shift to HSE06's gap, of 2.24 eV, is probably set by d or f levels. It would then be false for the other transitions, and this spectrum far from the real one.", "Every transition is moved up by 2.24 eV, which makes the least direct gap 5.30 eV, as in HSE06. That is also its band gap.", "The transition across r²SCAN's least direct gap, at Γ, is forbidden or nearly so: its Kane energy 2|p|²/m is under 0.01 eV. The first transition at that point whose mean Kane energy is 1 eV or more lies 2.05 eV higher.", "Direct absorption that is under 1 per μm, but can still matter in a thick piece, begins at the least direct gap of 5.30 eV.", "Up to 12 eV, the mean ε₂, smoothed, has peaks of 6.2 at 7.8 eV, 4.2 at 8.3 eV and 4.9 at 10.4 eV.", "If this gap lies between the filled and the empty d levels of Fe, HSE06 may overstate it, since in pyrite it sets such levels over 1 eV farther apart than GW does (Zhang and Jiang, 2021, Front. Chem. 9, 747972). The onsets would then be too high, and the index too low.", "The remaining notes are on the crystal's structure and ground state.", "The magnetic order is undecided, since the lowest states are too close to rank with confidence. The spins lie 7.2 Å or more apart and hardly couple, so they would be paramagnetic at all but the lowest temperatures.", "The gap depends on the order: in r²SCAN and on the same k-points, another state, with opposed spins and no net moment, has a gap that is 0.09 eV wider.", "Without a U, the gap in r²SCAN of a compound with moments on an open d shell can be several times too narrow."], "on_the_method": {"known_error": "In our test on pyrite, in which so large a shift was set by d levels, this method put the edge of absorption over 1 eV too high."}}, "run_times": {"this_property": ["HSE06 single point with band energies (16 atoms, 3×3×3 k-mesh, bands at 3 k-points, spin-polarised): 34 s on 16 vCPUs (AMD EPYC).", "r²SCAN single point with independent-particle optics, 2 runs (16 atoms, 6×6×6 k-mesh, spin-polarised): 42 s (1 k-point for the optics, 38 empty bands) and 6.5 min (65 empty bands) on 4 vCPUs (AMD EPYC).", "Together these used 38 vCPU-minutes."]}}